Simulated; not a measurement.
{"formula": "W2B", "space_group": "I4/mcm", "property": "pair of antisites", "of": {"defect": "B and W on each other's sites", "charge": 0}, "method": {"name": "r²SCAN supercell, relaxed in a fixed cell", "program": "dft", "known_error": "It wasn't checked against measurement; in seven tests a larger cell changed it by up to 0.34 eV, and may change it by more where the two atoms aren't neighbours or leave their sites."}, "notes": ["Two nearby atoms of unlike elements, from among B and W, were exchanged in a supercell of 96 atoms that repeats every 11.1 Å, and all atoms were relaxed in the fixed cell.", "The values leave out spin–orbit coupling."], "structure": {"cell": {"a": 5.561, "c": 4.758}, "sites": [["W", "8h", 0.1699, 0.6699, 0], ["B", "4a", 0, 0, 0.25]], "relaxed_in": "r²SCAN", "starting_structure": "a measured one from the Crystallography Open Database"}, "values": {"energy_to_exchange_two_nearby_atoms_eV": 7.58}, "ground_state": {"method": "r²SCAN", "program": "dft", "energy_above_hull_meV_per_atom": 0, "magnetic_order": "none"}, "notes_on_the_results": {"notes": ["The cheapest pair that stays exchanged is B–W (4.02 Å), whose exchange takes 7.58 eV.", "The mean distance to the atoms that were nearest to each site goes from 2.38 to 2.50 Å with W on B's site and from 2.38 to 2.65 Å with B on W's site. The distances that shorten by 0.4 Å or more, to under 3.6 Å, are 1 B–W from 3.04 to 2.23 Å, 1 B–W from 2.69 to 2.28 Å, 1 B–W from 2.92 to 2.39 Å, 1 B–W from 3.04 to 2.49 Å, 1 B–B from 2.38 to 1.82 Å, 1 B–B from 4.12 to 3.22 Å and 1 more, which may include new bonds. One B atom moves by 1.0 Å.", "The swap is set against the supercell relaxed without it, which lies 0.17 eV under the undistorted crystal. A learned potential (PET-OMat) gave DFT its first guesses. It also pushed the atoms around this pair to look for other minima, and the lowest that it reached in that way led DFT to the form that counts. Also relaxed: B–W (4.12 Å) from its first guess, 0.10 eV higher; B–W (4.02 Å) from its first guess, 0.20 eV higher; B–W (4.12 Å) from a pushed guess, 0.31 eV higher. B–W (2.38 Å) doesn't count, since on relaxing one of the two atoms goes back to its own site."]}, "run_times": {"this_property": ["The learned potential PET-OMat, relaxations of a supercell with an antisite pair, 2 runs (96 atoms): 27 s (1 defect position) and 86 s (2 defect positions) on 16 vCPUs (AMD EPYC).", "r²SCAN relaxation in a fixed cell, 6 runs (96 atoms, 16 k-points): from 9.4 min (5 steps) to 37 min (17 steps) on 16 vCPUs, summing to 1.9 h.", "r²SCAN single point, 11 runs: from 44 s (6 atoms, 2,352 k-points) to 14 min (96 atoms, 16 k-points, spin-polarised) on 16 vCPUs, summing to 90 min.", "r²SCAN single point (6 atoms, 256 k-points): 2 s on 4 vCPUs (AMD EPYC).", "r²SCAN single point, 3 runs (96 atoms, 147 k-points): 15 to 22 min each on 32 vCPUs, summing to 54 min.", "Together these used 84 vCPU-hours.", "Its runs, timed or not, include those on the perfect crystal."]}}